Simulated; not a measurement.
{"formula": "HfSe5", "space_group": "Cmcm", "property": "band gap", "method": {"name": "HSE06, without phonons or spin–orbit coupling, but for the values that name the coupling", "program": "dft", "known_error": "In our tests HSE06 closed several narrow gaps, of up to 0.3 eV, and an optical one of 0.75 eV. A zero can also be false where the real crystal has a lower symmetry."}, "notes": ["The calculation keeps the crystal's symmetry, so it could miss a gap that needs orbitals or charges to order, or atoms to pair.", "The change that spin–orbit coupling makes to the gap is from HSE06 made self-consistent with it.", "A gap that the coupling opens usually lies between inverted bands.", "The remaining notes are on the crystal's structure and ground state.", "The ground state's two gaps alone don't show whether spin–orbit coupling has inverted the bands."], "caution": "The crystal's structure or ground state is in some doubt; see the notes after the results.", "structure": {"cell": {"a": 3.679, "b": 13.747, "c": 12.333}, "sites": [["Hf", "4c", 0, 0.178, 0.25], ["Se", "4c", 0, 0.8235, 0.25], ["Se", "8f", 0, 0.2829, 0.0606], ["Se", "8f", 0, 0.4382, 0.6536]], "relaxed_in": "r²SCAN+rVV10", "starting_structure": "a calculated one from the Open Quantum Materials Database"}, "values": {"band_gap_eV": 0.0, "band_gap_with_spin_orbit_eV": 0.13}, "ground_state": {"method": "r²SCAN+rVV10", "program": "dft", "energy_above_hull_meV_per_atom": 29, "band_gap_eV": 0.0, "band_gap_with_spin_orbit_eV": 0.14, "magnetic_order": "none"}, "notes_on_the_results": {"notes": ["The bands touch, cross or nearly do, so any gap is under 0.05 eV.", "The band edges aren't followed once the gap has closed, so how far the bands overlap or have crossed is unknown.", "The remaining notes are on the crystal's structure and ground state.", "The ground state's bands, in r²SCAN+rVV10, touch or overlap only slightly, and that functional can close a real gap."]}, "run_times": {"this_property": ["HSE06 single point with band energies, 4 runs (12 atoms, 81 k-points): from 52 s (bands at 8 k-points) to 1.9 min (bands at 20 k-points) on 16 vCPUs, summing to 5.9 min.", "HSE06+SOC single point with band energies, 4 runs (12 atoms, 81 k-points): from 12 min (bands at 3 k-points) to 16 min (bands at 14 k-points) on 16 vCPUs (AMD EPYC), summing to 58 min.", "Together these used 17 vCPU-hours."]}}